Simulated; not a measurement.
{"subject": "A step of wet etching: the Sn–O bond of Sn(OH)₃–OZn(OH)(H₂O)₂, attacked in water by OH⁻, with 3 further water molecules", "context": "The cluster is a free molecule that stands for one site of an oxide of In, Ga, Zn or Sn, such as IGZO or ITO, with no lattice to hold it. A metal starts with at most four neighbours here, fewer than it has in many solids, and so may react far more easily than its film. Its levels include its uptake of water, which is taken to be fast, so they aren't like for like with a nonmetal's. It can take up only the case's own few waters, which it shares with any second metal, so it may still have too few. The etchant is met in TMAH, KOH and ammonia baths. Clusters and etchants are crossed systematically, so this needn't be a workable etch, and one step's rate isn't a film's etch rate.", "cluster_smiles": "[OH][Zn](<-[OH2])(<-[OH2])[O:2][Sn:1]([OH])([OH])[OH]", "etchant_smiles": "[OH-:3]", "numbered_atoms": "1 is the centre, 2 leaves it, and 3 or an atom like it attacks. Protons on N, O, S and halogens are free to move, so the names are of the starting forms.", "total_charge": -1, "method": {"search": "A learned potential (OrbMol-v2), with a correction for the solvent that we fitted to DFT, searched at random for the complexes, intermediates and saddles, with protons passing directly or by way of the other molecules. It kept only paths on which the named etchant breaks the named bond, though a water may bind the centre too, and which leave the cluster's other bonds whole. So an attack by another of the molecules, on another bond or on a capping group may be faster. It also left out structures with a further bridge to a metal, which can be much lower. Most of that search ran on a quicker network that we taught to copy the potential, which then refined the lowest. A second search tried more of the waters on each metal, and other ways of sharing them and their protons, at the minima and saddles of the likelier paths, and a third did so again at those that then seemed to decide the barrier. DFT converged those that seemed clearly lower, and ωB97M-V chose among them. B3LYP-D4 binds each of a metal's ligands about 10 kJ/mol more weakly than ωB97M-V. That, and its liking for H₃O⁺, were then allowed for in choosing those forms, the paths and the side wells. All structures are closed shells, so no path by way of radicals, or of the solid's own electrons and holes, was searched.", "structures_and_vibrations": "B3LYP-D4 in PySCF, in a C-PCM continuum of water with SMD's radii (but at least 2 Å for metals), then converged the lowest candidates, followed each saddle downhill to both its ends by relaxations in short steps, and gave the vibrations, by differences of its forces. Its basis is def2-SVP on H to F, and def2-TZVP on heavier atoms without the main groups' f functions, with diffuse functions on N, chalcogens and halogens. Every structure, vibration and energy here is from DFT or beyond. ", "energies": "Final energies are single points by PySCF, in the def2-TZVPD basis with density fitting, in SMD's continuum of water at 25 °C, with SMD18's radii for Br and I and at least 2 Å for each metal. Elements past Kr have def2's scalar-relativistic core potentials, and there is no other relativity, no spin–orbit coupling and no counterpoise correction. The second continuum is C-PCM, with 1.2 times the van der Waals radii (1.32 Å for H, and at least 2.4 Å for metals) and no surface tensions. The values in a vacuum are on the same structures. There most ions with two or more negative charges don't bind their last electrons, which only the basis holds in. CCSD(T) is a composite estimate of its basis limit in a vacuum, with ωB97M-V's solvation energy added: Hartree–Fock in quadruple zeta, MP2's correlation extrapolated from triple and quadruple zeta (both by PySCF), and Psi4's DLPNO-CCSD(T) less its local MP2 in triple zeta, with its normal cut-offs, but for a tight one on pairs and looser ones on triples. The bases are jun-cc-pV(n+d)Z for H, B to F and Al to Cl, cc-pwCVnZ for the d block, and aug-cc-pwCVnZ less its highest diffuse shell for the heavier p block, with core potentials from Cu on. The d block's outer cores and the heavier p block's d shells are correlated, and other cores are frozen. On 14 small reactions of ours, the local approximation was 0.014 eV (0.6% of their mean size) from canonical CCSD(T) on average, and at most 0.04 eV (3%), and bound every complex a little too weakly.", "charges_and_bond_orders": "Charges, Wiberg's bond orders (both in intrinsic atomic orbitals) and frontier levels are ωB97M-V's in SMD. Atoms are numbered by their lines in that point's own structure, and angles are in degrees.", "free_energies": "A free energy adds to each method's energy the zero-point and thermal terms of a rigid rotor and harmonic oscillator, with Grimme's free-rotor entropy for soft modes, at 1 mol/L. Each state is the lowest arrangement that was found for it, with no symmetry number or entropy of conformers, so values are for one bond. Changes of conformer and of hydrogen bonds, the moves of protons away from an intermediate's centre or within the reactants' and products' complexes, and a metal's uptake of water are all taken to be fast.", "barriers_and_rates": "The barrier is the largest rise in free energy along the path, from the separate reactants, their complex, or any intermediate that is reached before that rise's top. B3LYP-D4, with estimated thermal terms, judges which minima off the path are so reached. But where such a minimum seemed deep enough to raise the barrier, and its way in lay within about 30 kJ/mol of that top, ωB97M-V at 25 °C settles it for all methods. Every method's barrier is along the path that is lowest by ωB97M-V, which needn't be its own lowest. Rates are Eyring's, with no tunnelling or recrossing. The continuum is that of pure water at 25 °C at every temperature, which is a rough stand-in for a hot or concentrated bath, and its own entropy is counted in the energy. Bringing molecules together costs a gas's entropy here, so a barrier from the separate reactants probably grows too fast with temperature, by roughly 15 kJ/mol in 100 K, and these rates give no reliable activation energy."}, "known_errors": "These calculations missed their check against measurements, in every method. On 31 measured rates of molecules in water, ωB97M-V's barriers are 13 kJ/mol (17%) off on average, which is over a hundredfold in rate. It orders 49 of 53 clearly different pairs of molecules' rates rightly, but its differences are about as far off as the measured ones are large. Against 19 etch rates of Si, Ge and their compounds, each taken as one site's barrier, it's 27 kJ/mol (30%) off, and orders only 16 of 21 clear pairs rightly, so it doesn't predict selectivities. Its 22 activation energies are 30 kJ/mol (51%) too low on average. No molecule tested an oxidation, fluoride's attack on Si, or any bond of Si or Ge but Si–O, and nothing tested HfO₂, ZrO₂, a low-k film or any III–V compound but AlN. For metals, ωB97M-V's barriers are 15 kJ/mol (29%) too low on average for eight exchanges on dissolved Al and Ga. Against nine etch rates of metals' oxides they are 44 (54%) too low, and order only 8 of 14 clear pairs rightly. Water's own path also runs in such a bath, so a barrier above water's doesn't mean that this etchant slows the step. In our own tests, three new searches in place of the one, with an earlier and less thorough way of following them up, moved 102 barriers by 4 kJ/mol (6%) on average, 13 of them by over 10, and by at most 26. Converging and vibrating the structures again in a triple-zeta basis on every atom moved 21 smaller cases' barriers by 1.2 kJ/mol (1.4%) on average, and by at most 4. The forces leave out the grid's response. Adding it, on a finer grid, moved 34 structures' free energies by 0.3 kJ/mol on average (0.4% of a typical barrier), and by at most 3.", "separate_reactants": {"about": "The zero of every level is the cluster alone at 1 mol/L, and the etchant together with its waters at 1 mol/L, each in the continuum. Its metal has taken up no more water there, so the other levels include any that it then binds.", "cluster": {"centre": "Sn6", "centre's_charge": 1.97, "centre's_neighbours": [{"atoms": "Sn6–O5", "group": "O(Zn), which leaves", "length_ang": 1.933, "bond_order": 0.9, "charge": -1.22, "hydrogen_bonds_accepted": 0}, {"atoms": "Sn6–O7", "group": "OH", "length_ang": 1.982, "bond_order": 0.71, "charge": -0.91, "hydrogen_bonds_accepted": 0, "angle_from_the_leaving_atom": 121}, {"atoms": "Sn6–O8", "group": "OH", "length_ang": 2.014, "bond_order": 0.61, "charge": -0.91, "hydrogen_bonds_accepted": 1, "angle_from_the_leaving_atom": 104}, {"atoms": "Sn6–O9", "group": "OH", "length_ang": 2.008, "bond_order": 0.62, "charge": -0.9, "hydrogen_bonds_accepted": 1, "angle_from_the_leaving_atom": 104}], "highest_filled_eV": -10.259, "lowest_empty_eV": -0.176}, "etchant_with_its_waters": {"molecules": "OH⁻ + 3 H₂O", "highest_filled_eV": -9.85}}, "mechanism": "hydrolysis, in which the metal's uptake of water isn't counted as a step of its own", "lowest_path_found": [{"point": "the reactants' complex", "molecules": "SnZnH₁₁O₉⁻ + 2 H₂O", "free_energy_at_25_C_kJ_per_mol": {"ωB97M-V": -129.0, "PBE0-D3(BJ)": -117.1, "r²SCAN-D4": -137.0, "LC-ωPBE-D3(BJ)": -123.0, "ωB97M-V in C-PCM": -147.1}, "energy_without_thermal_terms_by_ωB97M-V_kJ_per_mol": -214.6, "centre": "Sn6", "centre's_charge": 1.91, "centre's_neighbours": [{"atoms": "Sn6–O5", "group": "OH(Zn), which leaves", "length_ang": 2.158, "bond_order": 0.4, "charge": -1.01, "hydrogen_bonds_accepted": 0}, {"atoms": "Sn6–O7", "group": "OH", "length_ang": 2.109, "bond_order": 0.47, "charge": -0.92, "hydrogen_bonds_accepted": 1, "angle_from_the_leaving_atom": 84}, {"atoms": "Sn6–O8", "group": "OH", "length_ang": 2.061, "bond_order": 0.55, "charge": -0.99, "hydrogen_bonds_accepted": 0, "angle_from_the_leaving_atom": 88}, {"atoms": "Sn6–O9", "group": "OH", "length_ang": 2.095, "bond_order": 0.48, "charge": -0.92, "hydrogen_bonds_accepted": 1, "angle_from_the_leaving_atom": 94}, {"atoms": "Sn6–O10", "group": "OH", "length_ang": 2.063, "bond_order": 0.55, "charge": -0.99, "hydrogen_bonds_accepted": 0, "angle_from_the_leaving_atom": 174}, {"atoms": "Sn6–O13", "group": "OH", "length_ang": 2.083, "bond_order": 0.51, "charge": -0.94, "hydrogen_bonds_accepted": 1, "angle_from_the_leaving_atom": 86}]}, {"point": "saddle 1", "what": "Between the two ends of its descents, Sn6–O5 breaks.", "unstable_mode_per_cm": "93i", "that_mode_mostly_changes": ["O5–Sn6"], "free_energy_at_25_C_kJ_per_mol": {"ωB97M-V": -73.6, "PBE0-D3(BJ)": -66.8, "r²SCAN-D4": -80.9, "LC-ωPBE-D3(BJ)": -68.5, "ωB97M-V in C-PCM": -94.3}, "energy_without_thermal_terms_by_ωB97M-V_kJ_per_mol": -154.5, "centre": "Sn6", "centre's_charge": 1.93, "centre's_neighbours": [{"atoms": "Sn6–O5", "group": "OH(Zn), which leaves", "length_ang": 3.14, "bond_order": 0.07, "charge": -1.11, "hydrogen_bonds_accepted": 1}, {"atoms": "Sn6–O7", "group": "OH", "length_ang": 2.02, "bond_order": 0.62, "charge": -0.96, "hydrogen_bonds_accepted": 0, "angle_from_the_leaving_atom": 166}, {"atoms": "Sn6–O8", "group": "OH", "length_ang": 2.019, "bond_order": 0.62, "charge": -0.99, "hydrogen_bonds_accepted": 0, "angle_from_the_leaving_atom": 58}, {"atoms": "Sn6–O9", "group": "OH", "length_ang": 2.056, "bond_order": 0.57, "charge": -0.98, "hydrogen_bonds_accepted": 0, "angle_from_the_leaving_atom": 84}, {"atoms": "Sn6–O10", "group": "OH", "length_ang": 2.05, "bond_order": 0.55, "charge": -0.91, "hydrogen_bonds_accepted": 1, "angle_from_the_leaving_atom": 84}, {"atoms": "Sn6–O13", "group": "OH", "length_ang": 2.086, "bond_order": 0.5, "charge": -0.91, "hydrogen_bonds_accepted": 1, "angle_from_the_leaving_atom": 89}]}, {"point": "the products' complex", "molecules": "SnH₆O₆²⁻ + ZnH₇O₄⁺ + H₂O", "free_energy_at_25_C_kJ_per_mol": {"ωB97M-V": -112.4, "PBE0-D3(BJ)": -102.4, "r²SCAN-D4": -120.9, "LC-ωPBE-D3(BJ)": -108.4, "ωB97M-V in C-PCM": -122.8}, "energy_without_thermal_terms_by_ωB97M-V_kJ_per_mol": -187.4, "centre": "Sn6", "centre's_charge": 1.91, "centre's_neighbours": [{"atoms": "Sn6–O5", "group": "OH₂(Zn), which leaves", "length_ang": 4.1, "bond_order": 0, "charge": -0.87, "hydrogen_bonds_accepted": 0}, {"atoms": "Sn6–O7", "group": "OH", "length_ang": 2.072, "bond_order": 0.54, "charge": -1.0, "hydrogen_bonds_accepted": 0}, {"atoms": "Sn6–O8", "group": "OH", "length_ang": 2.098, "bond_order": 0.47, "charge": -0.91, "hydrogen_bonds_accepted": 1}, {"atoms": "Sn6–O9", "group": "OH", "length_ang": 2.103, "bond_order": 0.46, "charge": -0.9, "hydrogen_bonds_accepted": 1}, {"atoms": "Sn6–O10", "group": "OH", "length_ang": 2.079, "bond_order": 0.53, "charge": -1.0, "hydrogen_bonds_accepted": 0}, {"atoms": "Sn6–O12", "group": "OH", "length_ang": 2.072, "bond_order": 0.53, "charge": -1.0, "hydrogen_bonds_accepted": 0}, {"atoms": "Sn6–O13", "group": "OH", "length_ang": 2.129, "bond_order": 0.43, "charge": -0.86, "hydrogen_bonds_accepted": 2}]}], "barrier": {"at_25_C_kJ_per_mol": {"ωB97M-V": 55.5, "PBE0-D3(BJ)": 50.3, "r²SCAN-D4": 56.1, "LC-ωPBE-D3(BJ)": 54.5, "ωB97M-V in C-PCM": 52.8}, "range_over_the_methods_kJ_per_mol": 5.8, "that_range_as_percent_of_ωB97M-V's_barrier": 10, "by_ωB97M-V_it_runs": "from the reactants' complex to saddle 1", "its_parts_by_ωB97M-V_kJ_per_mol": {"energy_in_a_vacuum": 53.1, "the_continuum": 7.0, "zero_point_energy": -2.6, "thermal_enthalpy": 0.3, "minus_T_times_entropy": -2.4}, "the_same_rise_by_the_structures'_B3LYP-D4_kJ_per_mol": 49.7}, "rates": [{"celsius": 25, "barrier_by_ωB97M-V_kJ_per_mol": 55.5, "log10_of_the_rate_per_second_with_1_mol_per_L_of_etchant": {"ωB97M-V": 3.1, "PBE0-D3(BJ)": 4.0, "r²SCAN-D4": 3.0, "LC-ωPBE-D3(BJ)": 3.2, "ωB97M-V in C-PCM": 3.5}}, {"celsius": 80, "barrier_by_ωB97M-V_kJ_per_mol": 55.5, "log10_of_the_rate_per_second_with_1_mol_per_L_of_etchant": {"ωB97M-V": 4.7, "PBE0-D3(BJ)": 5.4, "r²SCAN-D4": 4.6, "LC-ωPBE-D3(BJ)": 4.8, "ωB97M-V in C-PCM": 5.1}}], "net_reaction": {"about": "That bond's reaction with the neutral reagent, between separate molecules in the continuum with no explicit water, each at 1 mol/L but for water, which is pure. Against eight measured equilibria, ωB97M-V's net reactions are 28 kJ/mol (109%) too favourable for the four in which HF replaces a borate's OH, and 6 (47%) off on average for the rest.", "smiles": "O + [OH][Zn](<-[OH2])(<-[OH2])[O][Sn]([OH])([OH])[OH] >> [OH][Sn]([OH])([OH])[OH] + [OH][Zn]([OH])(<-[OH2])<-[OH2]", "free_energy_at_25_C_kJ_per_mol": {"ωB97M-V": -2.0, "PBE0-D3(BJ)": 2.0, "r²SCAN-D4": 3.6, "LC-ωPBE-D3(BJ)": -1.9, "CCSD(T)": -0.9, "ωB97M-V in C-PCM": 9.4}, "energy_without_thermal_terms_by_ωB97M-V_kJ_per_mol": 42.7}, "starts_in_the_search": 11389, "series": ["Sn(OH)₃ bound to a metal through O, in which what changes is the group that leaves", "Sn(OH)₃–OZn(OH)(H₂O)₂ with each etchant"], "structures_ang": {"the separate cluster": ["O 1.098 -1.063 3.352", "Zn 0.649 -0.524 1.598", "O 0.234 1.559 1.479", "O -1.304 -1.234 1.210", "O 1.498 -0.805 -0.123", "Sn 0.524 -0.113 -1.642", "O 1.264 -0.214 -3.478", "O -1.283 -0.991 -1.502", "O 0.291 1.840 -1.240", "H 2.000 -0.791 3.575", "H 0.158 1.841 0.530", "H -0.598 1.819 1.905", "H -2.008 -0.744 1.663", "H -1.501 -1.165 0.239", "H 1.357 -1.136 -3.773", "H -1.971 -0.546 -2.026", "H -0.407 2.266 -1.766"], "the reactants' complex": ["O -0.717 -3.173 -1.050", "Zn -0.673 -1.687 0.151", "O -2.193 -0.396 -0.331", "O -0.622 -1.791 2.182", "O 0.893 -0.461 0.029", "Sn 0.838 1.469 0.991", "O 0.720 0.323 2.758", "O 2.898 1.491 0.932", "O -1.253 1.516 1.117", "O 1.007 3.282 1.961", "O -1.015 0.667 -2.531", "O 0.243 -1.767 -3.114", "O 0.552 2.246 -0.920", "H -0.107 -3.871 -0.771", "H -1.951 0.383 0.277", "H -1.922 -0.045 -1.224", "H -0.094 -0.964 2.499", "H -1.486 -1.759 2.622", "H 1.605 0.099 3.083", "H 3.216 0.661 0.546", "H -1.524 1.424 2.043", "H 0.126 3.667 2.080", "H -0.506 -0.140 -2.779", "H -0.397 1.223 -1.985", "H -0.070 -2.146 -3.948", "H 1.132 -0.343 -0.903", "H -0.108 -2.373 -2.396", "H 1.408 2.466 -1.317"], "saddle 1": ["O -1.221 -2.178 2.337", "Zn -0.270 -0.744 1.465", "O 0.732 -1.665 -0.082", "O -1.722 0.317 0.398", "O 0.811 0.711 2.091", "Sn 1.545 2.141 -0.605", "O 1.948 3.473 -2.070", "O 0.581 3.107 0.882", "O 3.397 2.349 0.262", "O 2.164 0.268 -1.164", "O -2.985 -2.632 0.439", "O -1.272 -2.566 -1.668", "O -0.310 1.578 -1.376", "H -1.623 -1.880 3.166", "H 1.285 -0.966 -0.543", "H 0.067 -1.992 -0.744", "H -1.232 0.813 -0.341", "H -2.343 -0.289 -0.035", "H 1.197 3.540 -2.681", "H 0.556 2.392 1.565", "H 3.409 3.136 0.829", "H 3.093 0.139 -0.914", "H -2.361 -2.510 1.225", "H -3.417 -3.489 0.574", "H -1.582 -1.872 -2.270", "H 1.703 0.437 2.344", "H -1.955 -2.607 -0.947", "H -0.196 0.987 -2.137"], "the products' complex": ["O 2.894 -3.294 1.191", "Zn 1.736 -1.967 0.487", "O -0.282 -2.300 0.562", "O 1.922 -0.148 1.339", "O 1.779 -1.550 -1.498", "Sn -1.036 1.378 -0.942", "O -0.798 2.790 -2.440", "O 0.948 1.570 -0.288", "O -0.223 -0.147 -2.140", "O -2.952 0.867 -1.566", "O -0.182 0.225 3.025", "O -1.639 2.961 0.252", "O -1.396 0.011 0.650", "H 2.793 -4.124 0.703", "H -0.569 -2.786 1.350", "H -0.772 -1.399 0.584", "H 1.291 -0.056 2.098", "H 1.569 0.550 0.673", "H -0.407 2.365 -3.218", "H 1.067 2.449 0.101", "H -0.929 -0.705 -2.498", "H -0.711 0.226 2.179", "H -0.224 1.134 3.356", "H -1.839 2.634 1.142", "H -3.222 1.465 -2.279", "H 0.966 -0.964 -1.774", "H 2.573 -1.077 -1.790", "H -2.354 -0.107 0.742"]}, "run_times": ["search by a learned potential (OrbMol-v2) plus a model of solvation (28 atoms): 869 s on 32 vCPUs (AMD EPYC).", "convergence of saddles, with the descents to their ends, by B3LYP-D4 in C-PCM water, in PySCF (28 atoms): 722 s on 16 vCPUs (AMD EPYC).", "relaxation of the lowest candidates by B3LYP-D4 in C-PCM water, in PySCF, 3 runs (28 atoms): 321 to 598 s each on 16 vCPUs (AMD EPYC, Intel Xeon).", "search by a learned potential (OrbMol-v2) plus a model of solvation, 6 runs (11 to 28 atoms): 84 to 954 s each on 16 vCPUs (AMD EPYC, Intel Xeon).", "vibrations by B3LYP-D4 in C-PCM water, in PySCF, 3 runs (28 atoms): 621 to 869 s each on 32 vCPUs (AMD EPYC).", "def2-TZVPD single points in PySCF, in four functionals in SMD water, and in ωB97M-V also in C-PCM and a vacuum, 4 runs (28 atoms): 765 to 1,072 s each on 8 vCPUs (AMD EPYC, Intel Xeon).", "relaxation of the lowest candidates by B3LYP-D4 in C-PCM water, in PySCF (17 atoms): 304 s on 8 vCPUs (AMD EPYC).", "vibrations by B3LYP-D4 in C-PCM water, in PySCF (17 atoms): 449 s on 16 vCPUs (AMD EPYC).", "relaxation of the lowest candidates by B3LYP-D4 in C-PCM water, in PySCF, 4 runs (3 to 11 atoms): 17 to 191 s each on 4 vCPUs (AMD EPYC).", "vibrations by B3LYP-D4 in C-PCM water, in PySCF, 4 runs (3 to 11 atoms): 7 to 200 s each on 4 vCPUs (AMD EPYC, Intel Xeon).", "search by a learned potential (OrbMol-v2) plus a model of solvation, 2 runs (3 to 9 atoms): 10 to 143 s each on 4 vCPUs (AMD EPYC).", "def2-TZVPD single points in PySCF, in four functionals in SMD water, and in ωB97M-V also in C-PCM and a vacuum, 5 runs (3 to 17 atoms): 18 to 752 s each on 4 vCPUs (AMD EPYC)."]}